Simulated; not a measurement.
{"material": "amorphous SiO₂/largely crystalline HfO₂ with an oxide layer of 50% Ca and 50% Po", "family": "dipole layers between amorphous silica and largely crystalline hafnia", "design": {"dopant": "Ca", "codopant": "Po", "share": 50}, "added_cations_1e14_per_cm2": {"Ca": 3.63, "Po": 3.63}, "method": "Learned potentials made this structure. NEP89 quenched the two films, and PET-MAD relaxed them, and then, with every mass set to 25 u, melted the middle of the stack at 5000 K, held it at 3200 K for 4.5 ps, cooled it to 1400 K in 9 ps and then to 100 K, and relaxed it. r²SCAN at 500 eV (PAW, Γ point, dipole correction) then relaxed it for up to 12 steps, towards 0.12 eV/Å. Atoms tagged 0 stayed where the potentials put them, and those tagged 2 moved as one body. The undoped stacks' and crystalline oxides' values were calculated beforehand in the DFT code, with the same PAW files. A threshold shift is the vacuum step of a blank, which is the same stack with a layer of HfO₂, less this stack's.", "check_against_measurements": "This method missed its check: for six elements, differences between mean shifts were 0.32 V off, where 0.25 was allowed and predicting no change gives 0.44. That supports a large change's direction, and not its size. The other quantities are unchecked. No measured shift was compared for Ca. No measured shift was compared for Po.", "limits": "There is no silicon channel, gate metal or fixed charge, and the layer was put at the interface by hand. The potentials have no explicit long-range electrostatics. PET-MAD's energies favour large dipoles more than r²SCAN's do, so it probably exaggerates differences between layers. The slab's free faces can set its gap. The melt's height is fixed by an assumed volume for each oxide, which the added thickness mostly repeats.", "note": "This is one small glass. Its step scatters from glass to glass by 0.6 to 1.2 V, depending on the layer, so only the mean of many is a prediction. A state's shares are as the DFT code divides it among the atoms, and another division would give other shares.", "zero_of_the_shifts": "The blank only adds HfO₂ to HfO₂, which should shift nothing, yet its vacuum step lies 0.26 ± 0.05 V from that of the stack with no layer, for an unknown cause. So the zero of these shifts is unsure by about that much, and those from the blank were mostly more negative than the measured ones.", "threshold_shift_of_all_cells_V": {"mean": -0.968, "standard_error": 0.074, "cells": 127, "mean_from_the_stack_with_no_layer": -0.707}, "r2SCAN": {"vacuum_step_hafnia_less_silica_eV": -0.088, "slab_gap_eV": 3.34, "highest_filled_state_shares": {"Si": 0.0, "O": 0.91, "Hf": 0.04, "Ca": 0.0, "Po": 0.05}, "lowest_empty_state_shares": {"Si": 0.04, "O": 0.5, "Hf": 0.0, "Ca": 0.01, "Po": 0.45}, "threshold_shift_V": -1.452, "largest_force_left_eV_per_angstrom": 0.105, "dopants": {"Ca": {"effective_coordination_number": 4.7, "oxygen_bond_angstrom": 2.35, "share_of_its_oxygens_on_Si": 0.29, "share_of_its_oxygens_on_Hf": 0.76}, "Po": {"effective_coordination_number": 4.31, "oxygen_bond_angstrom": 2.137, "share_of_its_oxygens_on_Si": 0.37, "share_of_its_oxygens_on_Hf": 0.53}}, "Si_O_Si_bridges": 41, "oxygens_on_one_Si": 14, "O_O_bonds": 0}, "structure_from_the_learned_potentials": {"cell_angstrom": [10.5, 10.5, 30.0], "elements": "Si O Si O O O O Si Si Si O Si Si O O O O O Si O O O Si Si O O Si O O Si Si O Si O O O O O Si O O Si O O O O O Si Si O O O O Si Si O O O O O O Si Si O O O O Si O Si O O O Hf Hf O Hf Hf O Hf Hf O O O O O O O O O Hf Hf Hf O O O O O O O Hf Hf Hf Hf O O O O Hf O O O Hf O O Hf O O O O O Hf O O O O O Hf O O O O Hf O Hf Hf Hf Hf O O O O O Hf Ca O O Ca O O Ca Po O O O Ca Po Po O O O O O Po", "tags": "11111001000011011001110101010110000100111000010100101100000111001011101122211121121121111122211112121112121211111212221211212212111211111211122111111111111111111111", "positions_angstrom": [[6.283, 6.956, 9.991], [2.964, 2.82, 14.353], [1.11, 2.504, 10.587], [2.65, 0.398, 13.128], [7.257, 1.045, 9.941], [4.228, 0.771, 6.374], [3.615, 0.023, 8.728], [0.281, 6.43, 10.485], [8.544, 1.323, 6.49], [1.654, 8.799, 6.994], [7.317, 7.693, 6.471], [6.32, 3.353, 6.526], [4.734, 3.634, 11.621], [8.087, 3.689, 9.713], [10.498, 6.438, 8.915], [7.776, 5.62, 17.093], [10.005, 7.697, 11.137], [3.289, 8.769, 6.825], [4.272, 9.977, 7.343], [6.444, 8.561, 10.141], [2.238, 8.28, 13.373], [4.137, 2.212, 12.119], [1.027, 1.058, 6.205], [6.868, 2.645, 9.477], [3.034, 5.487, 8.391], [5.789, 3.113, 10.547], [7.544, 6.204, 7.114], [1.924, 6.482, 10.631], [8.376, 9.32, 8.354], [7.059, 9.295, 18.74], [9.082, 3.797, 11.029], [3.107, 3.1, 7.5], [0.102, 6.146, 7.335], [7.594, 2.522, 5.941], [7.888, 10.376, 6.074], [10.013, 2.475, 10.729], [9.104, 5.886, 6.807], [1.35, 9.315, 8.536], [3.32, 9.482, 13.573], [9.46, 10.212, 10.514], [10.064, 5.097, 11.069], [2.081, 4.222, 8.035], [1.308, 1.248, 7.811], [0.946, 4.78, 7.028], [2.177, 1.953, 5.427], [1.692, 0.995, 10.302], [8.712, 1.345, 8.134], [9.385, 9.073, 11.72], [7.343, 9.203, 7.074], [6.665, 4.953, 6.533], [1.666, 2.792, 12.069], [1.139, 9.95, 5.947], [7.849, 9.177, 12.299], [3.309, 5.881, 9.958], [8.544, 0.18, 9.258], [5.803, 9.532, 7.466], [6.145, 2.661, 8.004], [0.892, 7.412, 6.686], [7.179, 6.339, 8.692], [8.361, 3.662, 12.454], [1.475, 3.589, 9.426], [2.762, 2.011, 12.971], [2.012, 0.276, 8.922], [4.918, 3.121, 5.689], [3.679, 4.596, 10.874], [10.025, 1.533, 5.845], [4.599, 9.012, 12.648], [0.714, 8.303, 14.011], [6.712, 6.206, 11.381], [3.613, 2.255, 6.2], [4.637, 6.793, 9.855], [7.301, 2.943, 15.025], [2.04, 9.595, 22.724], [9.046, 7.923, 23.854], [0.307, 5.487, 22.246], [10.382, 6.661, 18.08], [8.963, 2.525, 21.566], [1.583, 2.874, 15.875], [9.056, 4.497, 22.752], [6.166, 6.624, 16.436], [5.342, 7.328, 19.95], [7.297, 6.678, 23.982], [7.214, 3.715, 20.936], [7.242, 1.253, 21.52], [5.544, 1.531, 23.429], [6.393, 0.705, 13.48], [8.474, 8.85, 19.352], [6.266, 7.982, 18.065], [2.499, 8.015, 17.699], [7.223, 2.964, 17.922], [3.787, 0.196, 23.261], [7.288, 0.195, 23.273], [5.544, 7.932, 23.848], [3.72, 8.61, 20.05], [3.831, 3.648, 21.216], [0.329, 1.92, 14.465], [2.072, 2.947, 19.536], [3.799, 9.118, 24.564], [10.093, 10.413, 17.698], [9.047, 1.527, 23.445], [0.316, 10.484, 19.548], [8.563, 1.562, 17.742], [4.252, 0.181, 19.562], [3.807, 5.49, 22.245], [7.214, 6.435, 20.277], [2.046, 1.531, 23.427], [0.679, 5.944, 20.318], [2.035, 7.024, 22.048], [7.229, 4.677, 18.798], [3.779, 1.031, 21.411], [4.542, 5.859, 15.486], [9.263, 1.609, 19.628], [2.022, 2.668, 21.637], [5.557, 4.504, 22.741], [2.359, 5.508, 18.375], [0.286, 0.193, 23.272], [5.537, 7.023, 22.042], [3.796, 6.676, 23.985], [8.465, 0.538, 15.534], [0.292, 9.113, 24.573], [0.211, 6.849, 14.364], [10.462, 0.406, 15.735], [7.286, 9.116, 24.573], [0.788, 4.703, 16.187], [2.056, 4.501, 22.743], [0.297, 6.672, 23.991], [6.341, 8.072, 15.166], [7.312, 5.488, 22.244], [0.236, 3.507, 21.349], [1.839, 0.972, 16.444], [0.473, 8.542, 20.06], [5.546, 9.596, 22.712], [2.79, 9.812, 16.901], [9.041, 5.015, 19.579], [3.708, 3.824, 18.876], [9.346, 7.135, 19.851], [5.57, 2.562, 21.613], [2.043, 7.927, 23.853], [5.367, 5.467, 18.457], [3.377, 3.35, 16.975], [0.442, 0.947, 21.386], [9.05, 7.02, 22.046], [9.04, 9.591, 22.727], [2.15, 7.346, 19.624], [9.211, 5.298, 15.157], [7.206, 0.011, 17.737], [3.797, 9.574, 15.114], [2.248, 6.414, 16.12], [5.214, 4.391, 12.979], [2.234, 0.06, 18.983], [5.048, 3.589, 15.217], [5.722, 6.446, 13.318], [7.067, 5.683, 14.55], [4.509, 10.434, 17.573], [4.982, 2.192, 19.507], [6.136, 10.168, 15.687], [8.217, 1.822, 13.73], [0.407, 4.693, 18.472], [5.993, 9.534, 19.946], [0.959, 9.164, 15.403], [3.779, 6.075, 20.307], [10.164, 2.401, 16.886], [10.28, 9.321, 13.075], [6.076, 10.079, 11.638]]}, "structure_after_r2SCAN": {"cell_angstrom": [10.5, 10.5, 30.0], "elements": "Si O Si O O O O Si Si Si O Si Si O O O O O Si O O O Si Si O O Si O O Si Si O Si O O O O O Si O O Si O O O O O Si Si O O O O Si Si O O O O O O Si Si O O O O Si O Si O O O Hf Hf O Hf Hf O Hf Hf O O O O O O O O O Hf Hf Hf O O O O O O O Hf Hf Hf Hf O O O O Hf O O O Hf O O Hf O O O O O Hf O O O O O Hf O O O O Hf O Hf Hf Hf Hf O O O O O Hf Ca O O Ca O O Ca Po O O O Ca Po Po O O O O O Po", "tags": "11111001000011011001110101010110000100111000010100101100000111001011101122211121121121111122211112121112121211111212221211212212111211111211122111111111111111111111", "positions_angstrom": [[6.291, 6.967, 9.991], [3.094, 2.583, 14.224], [1.122, 2.502, 10.572], [2.708, 0.271, 12.88], [7.275, 1.067, 9.95], [4.228, 0.771, 6.374], [3.615, 0.023, 8.728], [0.303, 6.426, 10.481], [8.544, 1.323, 6.49], [1.654, 8.799, 6.994], [7.317, 7.693, 6.471], [6.32, 3.353, 6.526], [4.764, 3.604, 11.561], [8.17, 3.686, 9.621], [10.498, 6.438, 8.915], [7.868, 5.399, 16.946], [10.028, 7.695, 11.13], [3.289, 8.769, 6.825], [4.272, 9.977, 7.343], [6.448, 8.582, 10.08], [2.243, 8.176, 13.141], [4.167, 2.12, 11.88], [1.027, 1.058, 6.205], [6.922, 2.668, 9.447], [3.034, 5.487, 8.391], [5.886, 3.208, 10.51], [7.544, 6.204, 7.114], [1.941, 6.482, 10.618], [8.376, 9.32, 8.354], [7.136, 9.106, 18.571], [9.108, 3.796, 10.98], [3.107, 3.1, 7.5], [0.102, 6.146, 7.335], [7.594, 2.522, 5.941], [7.888, 10.376, 6.074], [10.032, 2.459, 10.717], [9.104, 5.886, 6.807], [1.35, 9.315, 8.536], [3.337, 9.36, 13.386], [9.465, 10.208, 10.509], [10.099, 5.085, 11.053], [2.081, 4.222, 8.035], [1.308, 1.248, 7.811], [0.946, 4.78, 7.028], [2.177, 1.953, 5.427], [1.68, 0.985, 10.294], [8.712, 1.345, 8.134], [9.385, 9.06, 11.709], [7.343, 9.203, 7.074], [6.665, 4.953, 6.533], [1.729, 2.787, 12.03], [1.139, 9.95, 5.947], [7.852, 9.184, 12.262], [3.329, 5.888, 9.949], [8.544, 0.18, 9.258], [5.803, 9.532, 7.466], [6.145, 2.661, 8.004], [0.892, 7.412, 6.686], [7.179, 6.339, 8.692], [8.361, 3.611, 12.373], [1.48, 3.587, 9.416], [2.842, 1.887, 12.802], [2.012, 0.276, 8.922], [4.918, 3.121, 5.689], [3.712, 4.6, 10.851], [10.025, 1.533, 5.845], [4.644, 8.899, 12.497], [0.762, 8.138, 13.864], [6.726, 6.256, 11.38], [3.613, 2.255, 6.2], [4.641, 6.816, 9.839], [7.452, 2.911, 14.925], [2.088, 9.329, 22.488], [9.094, 7.658, 23.619], [0.355, 5.221, 22.01], [10.381, 6.409, 17.838], [9.012, 2.271, 21.342], [1.633, 2.66, 15.68], [9.104, 4.232, 22.516], [6.253, 6.396, 16.322], [5.403, 7.116, 19.754], [7.345, 6.413, 23.746], [7.243, 3.462, 20.687], [7.29, 1.005, 21.292], [5.593, 1.266, 23.193], [6.351, 0.703, 13.401], [8.56, 8.678, 19.188], [6.388, 7.78, 17.889], [2.565, 7.779, 17.504], [7.233, 2.725, 17.694], [3.836, -0.07, 23.026], [7.337, -0.07, 23.037], [5.592, 7.666, 23.612], [3.766, 8.362, 19.854], [3.869, 3.391, 20.992], [0.372, 1.728, 14.243], [2.088, 2.736, 19.304], [3.847, 8.852, 24.329], [10.13, 10.208, 17.437], [9.095, 1.262, 23.209], [0.292, 10.206, 19.318], [8.611, 1.364, 17.508], [4.258, -0.067, 19.348], [3.855, 5.225, 22.009], [7.263, 6.186, 20.041], [2.094, 1.266, 23.191], [0.712, 5.696, 20.083], [2.084, 6.759, 21.812], [7.27, 4.41, 18.62], [3.813, 0.788, 21.184], [4.607, 5.67, 15.337], [9.295, 1.372, 19.395], [2.062, 2.4, 21.415], [5.605, 4.238, 22.506], [2.384, 5.28, 18.168], [0.334, -0.072, 23.036], [5.586, 6.758, 21.806], [3.845, 6.411, 23.749], [8.487, 0.407, 15.326], [0.34, 8.848, 24.337], [0.23, 6.681, 14.116], [10.492, 0.18, 15.469], [7.334, 8.851, 24.337], [0.845, 4.493, 15.944], [2.104, 4.236, 22.507], [0.345, 6.407, 23.756], [6.252, 7.898, 15.004], [7.36, 5.222, 22.008], [0.284, 3.244, 21.121], [1.831, 0.756, 16.234], [0.522, 8.268, 19.822], [5.594, 9.331, 22.477], [2.772, 9.593, 16.73], [9.096, 4.732, 19.376], [3.734, 3.619, 18.699], [9.387, 6.878, 19.601], [5.612, 2.3, 21.389], [2.091, 7.661, 23.617], [5.443, 5.26, 18.167], [3.409, 3.141, 16.794], [0.485, 0.678, 21.141], [9.098, 6.755, 21.811], [9.088, 9.325, 22.491], [2.201, 7.089, 19.422], [9.262, 5.096, 14.977], [7.257, -0.198, 17.542], [3.792, 9.45, 14.922], [2.321, 6.165, 15.971], [5.236, 4.266, 12.948], [2.232, -0.195, 18.768], [5.118, 3.386, 15.121], [5.7, 6.369, 13.33], [7.139, 5.617, 14.438], [4.523, 10.181, 17.375], [4.997, 1.954, 19.276], [6.107, 10.002, 15.541], [8.233, 1.742, 13.61], [0.439, 4.446, 18.248], [6.036, 9.323, 19.749], [1.047, 8.916, 15.285], [3.865, 5.8, 20.058], [10.214, 2.228, 16.671], [10.283, 9.275, 13.085], [6.07, 10.055, 11.576]]}, "run_times": ["melt and quench of 2 cells with the learned potential PET-MAD, 64 runs (164 atoms): 1,978 to 8,835 s each on 4 vCPUs (AMD EPYC, Intel Xeon).", "r²SCAN relaxation, 127 runs (164 atoms): 495 to 2,556 s each on 16 vCPUs (AMD EPYC, Intel Xeon).", "HSE06 single point, 4 runs (164 atoms): 1,406 to 2,789 s each on 16 vCPUs (Intel Xeon)."]}